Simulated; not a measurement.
{"material": "amorphous Nb₀.₆Ga₀.₄O₂.₁ on 4H-SiC", "family": "amorphous insulators on GaN and silicon carbide", "design": {"channel": "4H-SiC", "host": "Nb", "guest": "Ga", "share": 0.4, "nitrogen": 0}, "what": "one periodic stack of amorphous Nb₀.₆Ga₀.₄O₂.₁ and 4H-SiC(0001), with two interfaces", "formula": "Ga13Nb19C120H24O79Si120", "method": "Quenched from the melt with the learned potential PET-MAD, and partly relaxed in r²SCAN with the channel's inner planes held. The barriers use this stack's line-up, HSE06 edges for the channel, and dielectric-dependent PBE0 edges for the vibrating glass. The channel is two mirrored halves, whose backs are capped with hydrogen and face each other across a gap.", "check_against_measurements": {"summary": "Barriers for holes were compared with 18 photoemission values from three groups, mostly of simple oxides on GaN. A change of insulator within one group's values was 0.63 eV off, against 1.03 eV for predicting no change, but among the metal oxides alone it was hardly better than predicting no change. Barriers for electrons failed the same check (1.6 eV off, no better than no change), and oxynitrides, the interface's own dipole and the other properties are unchecked.", "properties": {"barrier for holes": {"bar": "missed, with an error in a change of 0.63 eV, where 0.5 was allowed and predicting no change gives 1.03", "least_change_taken_as_resolved": "0.65 eV"}}, "failed": {"barrier for electrons": "an error in a change of 1.63 eV, against a bar of 0.50 and 1.60 for predicting no change"}}, "known_limit": "Against 12 measured cases on GaN and SiC, ten of this method's conduction edges were within about 0.8 eV, as often high as low. MgO's was about 3 eV too low, and that of an oxide of Al and Ti 1.5 eV too high. So a change in the barrier for electrons between insulators was no better than predicting none.", "caveats": ["By our own rule, a cell is partly crystallised if its cations' strongest Bragg peak is over half a perfect crystal's. Glassy ones have 0.15 to 0.4 of it, and some lie between.", "The hybrid's gaps of these glasses can miss those of real films by about 2 eV either way. Silica's is 9.9 eV against a measured 8.9 (Afanas'ev and Stesmans, 2000), and MgO's barriers on GaN are 2.3 eV for holes and 0.1 for electrons, against a measured 1.2 and 2.8 (Supardan and colleagues, 2019)."], "quench_ps": 14.1, "partly_crystallised": false, "strongest_bragg_peak_of_the_cations": 0.253, "barriers_ev": {"electrons": -0.334, "holes": 2.749}, "r2scan_gap_at_one_k_point_ev": 1.696, "largest_force_left_ev_angstrom": 0.061, "structure_from_learned_potential": {"lattice_angstrom": [[9.228, 5.328, 0.0], [-9.228, 5.328, 0.0], [0.0, 0.0, 45.207]], "sites_fractional": [["Si", 0.9993, 0.5004, 0.6045], ["Si", 0.1642, 0.836, 0.6073], ["Si", 0.9939, 0.9966, 0.6058], ["Si", 0.1605, 0.3284, 0.6055], ["Si", 0.3303, 0.6641, 0.6054], ["Si", 0.3261, 0.1641, 0.6069], ["Si", 0.4978, 0.4978, 0.6055], ["Si", 0.6583, 0.8273, 0.6067], ["Si", 0.4928, 0.0008, 0.6078], ["Si", 0.6676, 0.3337, 0.6068], ["Si", 0.8341, 0.6667, 0.6058], ["Si", 0.8296, 0.168, 0.6082], ["C", 0.1661, 0.6691, 0.5927], ["C", 0.3291, 1.0, 0.5924], ["C", 0.1612, 0.1641, 0.5921], ["C", 0.3292, 0.4966, 0.592], ["C", 0.4952, 0.8337, 0.593], ["C", 0.4971, 0.3303, 0.5932], ["C", 0.6656, 0.665, 0.5922], ["C", 0.8268, 0.9982, 0.5938], ["C", 0.6624, 0.1639, 0.5931], ["C", 0.8329, 0.5006, 0.5917], ["C", 0.9986, 0.8334, 0.5919], ["C", 0.9967, 0.3316, 0.5918], ["Si", 0.1668, 0.6676, 0.5506], ["Si", 0.3327, 0.0001, 0.5508], ["Si", 0.1658, 0.1662, 0.5505], ["Si", 0.3323, 0.4991, 0.5504], ["Si", 0.4992, 0.834, 0.5509], ["Si", 0.4995, 0.3324, 0.551], ["Si", 0.6668, 0.6665, 0.5506], ["Si", 0.8318, 0.9998, 0.5513], ["Si", 0.6658, 0.1658, 0.5512], ["Si", 0.8331, 0.5, 0.5503], ["Si", 0.0, 0.8334, 0.5505], ["Si", 0.9991, 0.3326, 0.5504], ["C", 0.1667, 0.5, 0.5367], ["C", 0.3333, 0.8333, 0.5367], ["C", 0.1667, 1.0, 0.5367], ["C", 0.3333, 0.3333, 0.5367], ["C", 0.5, 0.6667, 0.5367], ["C", 0.5, 0.1667, 0.5367], ["C", 0.6667, 0.5, 0.5367], ["C", 0.8333, 0.8333, 0.5367], ["C", 0.6667, 1.0, 0.5367], ["C", 0.8333, 0.3333, 0.5367], ["C", 0.0, 0.6667, 0.5367], ["C", 0.0, 0.1667, 0.5367], ["Si", 0.1667, 0.5, 0.4948], ["Si", 0.3333, 0.8333, 0.4948], ["Si", 0.1667, 1.0, 0.4948], ["Si", 0.3333, 0.3333, 0.4948], ["Si", 0.5, 0.6667, 0.4948], ["Si", 0.5, 0.1667, 0.4948], ["Si", 0.6667, 0.5, 0.4948], ["Si", 0.8333, 0.8333, 0.4948], ["Si", 0.6667, 1.0, 0.4948], ["Si", 0.8333, 0.3333, 0.4948], ["Si", 0.0, 0.6667, 0.4948], ["Si", 0.0, 0.1667, 0.4948], ["C", 0.1667, 0.6667, 0.4808], ["C", 0.3333, 0.0, 0.4808], ["C", 0.1667, 0.1667, 0.4808], ["C", 0.3333, 0.5, 0.4808], ["C", 0.5, 0.8333, 0.4808], ["C", 0.5, 0.3333, 0.4808], ["C", 0.6667, 0.6667, 0.4808], ["C", 0.8333, 0.0, 0.4808], ["C", 0.6667, 0.1667, 0.4808], ["C", 0.8333, 0.5, 0.4808], ["C", 0.0, 0.8333, 0.4808], ["C", 0.0, 0.3333, 0.4808], ["Si", 0.1667, 0.6667, 0.4391], ["Si", 0.3333, 0.0, 0.4391], ["Si", 0.1667, 0.1667, 0.4391], ["Si", 0.3333, 0.5, 0.4391], ["Si", 0.5, 0.8333, 0.4391], ["Si", 0.5, 0.3333, 0.4391], ["Si", 0.6667, 0.6667, 0.4391], ["Si", 0.8333, 0.0, 0.4391], ["Si", 0.6667, 0.1667, 0.4391], ["Si", 0.8333, 0.5, 0.4391], ["Si", 0.0, 0.8333, 0.4391], ["Si", 0.0, 0.3333, 0.4391], ["C", 1.0, 0.5, 0.4253], ["C", 0.1667, 0.8333, 0.4253], ["C", 0.0, 0.0, 0.4253], ["C", 0.1667, 0.3333, 0.4253], ["C", 0.3333, 0.6667, 0.4253], ["C", 0.3333, 0.1667, 0.4253], ["C", 0.5, 0.5, 0.4253], ["C", 0.6667, 0.8333, 0.4253], ["C", 0.5, 1.0, 0.4253], ["C", 0.6667, 0.3333, 0.4253], ["C", 0.8333, 0.6667, 0.4253], ["C", 0.8333, 0.1667, 0.4253], ["Si", 1.0, 0.5, 0.3834], ["Si", 0.1667, 0.8333, 0.3834], ["Si", 0.0, 0.0, 0.3834], ["Si", 0.1667, 0.3333, 0.3834], ["Si", 0.3333, 0.6667, 0.3834], ["Si", 0.3333, 0.1667, 0.3834], ["Si", 0.5, 0.5, 0.3834], ["Si", 0.6667, 0.8333, 0.3834], ["Si", 0.5, 1.0, 0.3834], ["Si", 0.6667, 0.3333, 0.3834], ["Si", 0.8333, 0.6667, 0.3834], ["Si", 0.8333, 0.1667, 0.3834], ["C", 0.1667, 0.6667, 0.3695], ["C", 0.3333, 0.0, 0.3695], ["C", 0.1667, 0.1667, 0.3695], ["C", 0.3333, 0.5, 0.3695], ["C", 0.5, 0.8333, 0.3695], ["C", 0.5, 0.3333, 0.3695], ["C", 0.6667, 0.6667, 0.3695], ["C", 0.8333, 0.0, 0.3695], ["C", 0.6667, 0.1667, 0.3695], ["C", 0.8333, 0.5, 0.3695], ["C", 0.0, 0.8333, 0.3695], ["C", 0.0, 0.3333, 0.3695], ["H", 0.1667, 0.6667, 0.3458], ["H", 0.3333, 0.0, 0.3458], ["H", 0.1667, 0.1667, 0.3458], ["H", 0.3333, 0.5, 0.3458], ["H", 0.5, 0.8333, 0.3458], ["H", 0.5, 0.3333, 0.3458], ["H", 0.6667, 0.6667, 0.3458], ["H", 0.8333, 0.0, 0.3458], ["H", 0.6667, 0.1667, 0.3458], ["H", 0.8333, 0.5, 0.3458], ["H", 0.0, 0.8333, 0.3458], ["H", 0.0, 0.3333, 0.3458], ["Si", 0.0007, 0.5058, 0.0003], ["Si", 0.165, 0.8331, 0.9992], ["Si", 0.0016, 0.0045, 0.9988], ["Si", 0.1656, 0.3342, 0.9993], ["Si", 0.3354, 0.6662, 0.9992], ["Si", 0.3344, 0.1683, 0.9992], ["Si", 0.5007, 0.5022, 0.9996], ["Si", 0.666, 0.8358, 0.9996], ["Si", 0.4993, 0.0024, 0.9999], ["Si", 0.6663, 0.3371, 0.9992], ["Si", 0.8346, 0.6683, 0.9989], ["Si", 0.8298, 0.167, 0.0013], ["C", 0.1693, 0.6691, 0.0134], ["C", 0.3316, 0.9997, 0.0132], ["C", 0.168, 0.169, 0.0134], ["C", 0.3335, 0.5, 0.0136], ["C", 0.4993, 0.835, 0.0137], ["C", 0.4999, 0.3356, 0.0137], ["C", 0.6682, 0.6692, 0.0132], ["C", 0.8331, 0.0012, 0.0138], ["C", 0.6644, 0.1691, 0.0141], ["C", 0.8334, 0.5026, 0.0139], ["C", 0.9998, 0.8354, 0.013], ["C", 0.9988, 0.3358, 0.0138], ["Si", 0.1674, 0.6672, 0.0554], ["Si", 0.3328, 0.9997, 0.0553], ["Si", 0.167, 0.1672, 0.0552], ["Si", 0.3334, 0.4997, 0.0554], ["Si", 0.4997, 0.8335, 0.0554], ["Si", 0.4998, 0.3338, 0.0554], ["Si", 0.6672, 0.6671, 0.0552], ["Si", 0.8333, 0.9999, 0.0555], ["Si", 0.6661, 0.1673, 0.0557], ["Si", 0.8331, 0.5003, 0.0555], ["Si", 0.9998, 0.8336, 0.0551], ["Si", 0.9998, 0.3339, 0.0556], ["C", 0.1667, 0.5, 0.0695], ["C", 0.3333, 0.8333, 0.0695], ["C", 0.1667, 1.0, 0.0695], ["C", 0.3333, 0.3333, 0.0695], ["C", 0.5, 0.6667, 0.0695], ["C", 0.5, 0.1667, 0.0695], ["C", 0.6667, 0.5, 0.0695], ["C", 0.8333, 0.8333, 0.0695], ["C", 0.6667, 1.0, 0.0695], ["C", 0.8333, 0.3333, 0.0695], ["C", 0.0, 0.6667, 0.0695], ["C", 0.0, 0.1667, 0.0695], ["Si", 0.1667, 0.5, 0.1114], ["Si", 0.3333, 0.8333, 0.1114], ["Si", 0.1667, 1.0, 0.1114], ["Si", 0.3333, 0.3333, 0.1114], ["Si", 0.5, 0.6667, 0.1114], ["Si", 0.5, 0.1667, 0.1114], ["Si", 0.6667, 0.5, 0.1114], ["Si", 0.8333, 0.8333, 0.1114], ["Si", 0.6667, 1.0, 0.1114], ["Si", 0.8333, 0.3333, 0.1114], ["Si", 0.0, 0.6667, 0.1114], ["Si", 0.0, 0.1667, 0.1114], ["C", 0.1667, 0.6667, 0.1253], ["C", 0.3333, 0.0, 0.1253], ["C", 0.1667, 0.1667, 0.1253], ["C", 0.3333, 0.5, 0.1253], ["C", 0.5, 0.8333, 0.1253], ["C", 0.5, 0.3333, 0.1253], ["C", 0.6667, 0.6667, 0.1253], ["C", 0.8333, 0.0, 0.1253], ["C", 0.6667, 0.1667, 0.1253], ["C", 0.8333, 0.5, 0.1253], ["C", 0.0, 0.8333, 0.1253], ["C", 0.0, 0.3333, 0.1253], ["Si", 0.1667, 0.6667, 0.1671], ["Si", 0.3333, 0.0, 0.1671], ["Si", 0.1667, 0.1667, 0.1671], ["Si", 0.3333, 0.5, 0.1671], ["Si", 0.5, 0.8333, 0.1671], ["Si", 0.5, 0.3333, 0.1671], ["Si", 0.6667, 0.6667, 0.1671], ["Si", 0.8333, 0.0, 0.1671], ["Si", 0.6667, 0.1667, 0.1671], ["Si", 0.8333, 0.5, 0.1671], ["Si", 0.0, 0.8333, 0.1671], ["Si", 0.0, 0.3333, 0.1671], ["C", 1.0, 0.5, 0.1809], ["C", 0.1667, 0.8333, 0.1809], ["C", 0.0, 0.0, 0.1809], ["C", 0.1667, 0.3333, 0.1809], ["C", 0.3333, 0.6667, 0.1809], ["C", 0.3333, 0.1667, 0.1809], ["C", 0.5, 0.5, 0.1809], ["C", 0.6667, 0.8333, 0.1809], ["C", 0.5, 1.0, 0.1809], ["C", 0.6667, 0.3333, 0.1809], ["C", 0.8333, 0.6667, 0.1809], ["C", 0.8333, 0.1667, 0.1809], ["Si", 1.0, 0.5, 0.2228], ["Si", 0.1667, 0.8333, 0.2228], ["Si", 0.0, 0.0, 0.2228], ["Si", 0.1667, 0.3333, 0.2228], ["Si", 0.3333, 0.6667, 0.2228], ["Si", 0.3333, 0.1667, 0.2228], ["Si", 0.5, 0.5, 0.2228], ["Si", 0.6667, 0.8333, 0.2228], ["Si", 0.5, 1.0, 0.2228], ["Si", 0.6667, 0.3333, 0.2228], ["Si", 0.8333, 0.6667, 0.2228], ["Si", 0.8333, 0.1667, 0.2228], ["C", 0.1667, 0.6667, 0.2367], ["C", 0.3333, 0.0, 0.2367], ["C", 0.1667, 0.1667, 0.2367], ["C", 0.3333, 0.5, 0.2367], ["C", 0.5, 0.8333, 0.2367], ["C", 0.5, 0.3333, 0.2367], ["C", 0.6667, 0.6667, 0.2367], ["C", 0.8333, 0.0, 0.2367], ["C", 0.6667, 0.1667, 0.2367], ["C", 0.8333, 0.5, 0.2367], ["C", 0.0, 0.8333, 0.2367], ["C", 0.0, 0.3333, 0.2367], ["H", 0.1667, 0.6667, 0.2604], ["H", 0.3333, 0.0, 0.2604], ["H", 0.1667, 0.1667, 0.2604], ["H", 0.3333, 0.5, 0.2604], ["H", 0.5, 0.8333, 0.2604], ["H", 0.5, 0.3333, 0.2604], ["H", 0.6667, 0.6667, 0.2604], ["H", 0.8333, 0.0, 0.2604], ["H", 0.6667, 0.1667, 0.2604], ["H", 0.8333, 0.5, 0.2604], ["H", 0.0, 0.8333, 0.2604], ["H", 0.0, 0.3333, 0.2604], ["O", 0.3429, 0.1636, 0.9635], ["O", 0.0742, 0.1523, 0.8939], ["O", 0.1061, 0.8882, 0.7694], ["Ga", 0.7944, 0.3165, 0.7679], ["Nb", 0.3541, 0.0414, 0.6729], ["Nb", 0.6145, 0.3857, 0.7144], ["O", 0.4166, 0.2967, 0.7355], ["O", 0.2026, 0.6551, 0.8357], ["Ga", 0.8178, 0.473, 0.8762], ["Ga", 0.9949, 0.0167, 0.9244], ["Nb", 0.9816, 0.7905, 0.6737], ["O", 0.7505, 0.8706, 0.7505], ["O", 0.3483, 0.6564, 0.963], ["O", 0.1831, 0.4371, 0.8094], ["O", 0.0308, 0.0932, 0.7649], ["O", 0.1402, 0.42, 0.7433], ["O", 0.8469, 0.5363, 0.9141], ["O", 0.3259, 0.6447, 0.6423], ["O", 0.0335, 0.6763, 0.696], ["Nb", 0.6656, 0.7047, 0.7282], ["Nb", 0.029, 0.4627, 0.8351], ["O", 0.4729, 0.6005, 0.7459], ["O", 0.4897, 0.2151, 0.688], ["Ga", 0.2638, 0.8922, 0.748], ["Ga", 0.5348, 0.5404, 0.8787], ["Ga", 0.1613, 0.4859, 0.6626], ["O", 0.8409, 0.1874, 0.6441], ["O", 0.6548, 0.8414, 0.9634], ["O", 0.2137, 0.7028, 0.7431], ["O", 0.0039, 0.5111, 0.9636], ["O", 0.3734, 0.5344, 0.902], ["O", 0.9648, 0.5983, 0.8495], ["Nb", 0.9317, 0.1992, 0.8839], ["Nb", 0.4747, 0.6462, 0.933], ["Ga", 0.2215, 0.324, 0.8376], ["O", 0.1506, 0.3198, 0.6429], ["O", 0.7948, 0.0418, 0.8576], ["O", 0.8271, 0.0307, 0.9154], ["Nb", 0.4912, 0.6421, 0.6688], ["O", 0.1506, 0.3349, 0.9634], ["Ga", 0.6715, 0.4982, 0.9387], ["O", 0.0062, 0.0117, 0.9635], ["O", 0.8552, 0.3328, 0.8602], ["O", 0.1617, 0.8463, 0.6437], ["O", 0.5321, 0.5106, 0.6976], ["O", 0.2698, 0.3248, 0.769], ["O", 0.1412, 0.7292, 0.8977], ["O", 0.6251, 0.1297, 0.9139], ["O", 0.8686, 0.1986, 0.7575], ["O", 0.4086, 0.0202, 0.7729], ["O", 0.3275, 0.0466, 0.9058], ["Nb", 0.1735, 0.7924, 0.8565], ["O", 0.0713, 0.1696, 0.8167], ["O", 0.9838, 0.8462, 0.9139], ["O", 0.3571, 0.9324, 0.8448], ["O", 0.5873, 0.9269, 0.8103], ["O", 0.4932, 0.5046, 0.6413], ["O", 0.0859, 0.8839, 0.8351], ["O", 0.5088, 0.0139, 0.9633], ["Nb", 0.0661, 0.9774, 0.8002], ["O", 0.1472, 0.815, 0.9627], ["O", 0.8381, 0.657, 0.9623], ["O", 0.0156, 0.4069, 0.6908], ["O", 0.3031, 0.1521, 0.6428], ["Nb", 0.3247, 0.4257, 0.7301], ["Ga", 0.88, 0.0502, 0.7386], ["O", 0.6236, 0.7949, 0.6419], ["O", 0.5257, 0.4127, 0.7959], ["O", 0.715, 0.5617, 0.7381], ["Nb", 0.0848, 0.1417, 0.6748], ["O", 0.8549, 0.6792, 0.642], ["O", 0.8396, 0.7772, 0.6981], ["O", 0.3944, 0.3721, 0.8529], ["O", 0.8542, 0.8853, 0.8101], ["O", 0.7701, 0.3907, 0.697], ["Nb", 0.0176, 0.7123, 0.9307], ["O", 0.9269, 0.3635, 0.7997], ["O", 0.5916, 0.7797, 0.6981], ["O", 0.3081, 0.5531, 0.693], ["O", 0.6903, 0.3449, 0.6417], ["O", 0.324, 0.9444, 0.7087], ["O", 0.5596, 0.2093, 0.8133], ["O", 0.5998, 0.7078, 0.853], ["O", 0.9312, 0.0889, 0.6997], ["Nb", 0.0614, 0.5497, 0.724], ["O", 0.5129, 0.5169, 0.9631], ["O", 0.919, 0.4928, 0.7505], ["O", 0.2743, 0.1278, 0.803], ["O", 0.1335, 0.9964, 0.6869], ["Ga", 0.4696, 0.0072, 0.8115], ["O", 0.6618, 0.4755, 0.8605], ["Nb", 0.0728, 0.2861, 0.7797], ["Nb", 0.461, 0.1616, 0.9302], ["Ga", 0.5369, 0.3472, 0.8339], ["O", 0.9891, 0.9949, 0.642], ["O", 0.6228, 0.2807, 0.7524], ["Ga", 0.8404, 0.3444, 0.6631], ["O", 0.64, 0.6311, 0.9144], ["O", 0.0089, 0.4991, 0.6409], ["O", 0.4682, 0.0032, 0.6442], ["O", 0.9435, 0.326, 0.9125], ["O", 0.6595, 0.3428, 0.9633], ["O", 0.2276, 0.283, 0.6979], ["O", 0.8263, 0.1701, 0.9648], ["Ga", 0.9926, 0.3416, 0.9505], ["Nb", 0.4297, 0.2402, 0.7766], ["O", 0.5318, 0.3455, 0.9135], ["Nb", 0.6527, 0.9988, 0.9347], ["Nb", 0.7038, 0.8802, 0.833], ["O", 0.5231, 0.8292, 0.9146], ["O", 0.0988, 0.3608, 0.8611]]}, "structure_after_r2scan": {"lattice_angstrom": [[9.228, 5.328, 0.0], [-9.228, 5.328, 0.0], [0.0, 0.0, 45.207]], "sites_fractional": [["Si", 0.0012, 0.4987, 0.6047], ["Si", 0.1672, 0.8345, 0.6069], ["Si", 0.9964, 0.9953, 0.6059], ["Si", 0.163, 0.3273, 0.6052], ["Si", 0.3329, 0.6633, 0.6055], ["Si", 0.3283, 0.1632, 0.607], ["Si", 0.5004, 0.4969, 0.6057], ["Si", 0.6605, 0.8267, 0.6066], ["Si", 0.496, 0.0002, 0.6073], ["Si", 0.6703, 0.3331, 0.6069], ["Si", 0.8373, 0.6658, 0.6059], ["Si", 0.8316, 0.1662, 0.6079], ["C", 0.168, 0.6673, 0.5928], ["C", 0.3318, 0.9996, 0.5924], ["C", 0.1635, 0.163, 0.5922], ["C", 0.3318, 0.4961, 0.5922], ["C", 0.4972, 0.8328, 0.5931], ["C", 0.499, 0.3296, 0.5936], ["C", 0.668, 0.6643, 0.5926], ["C", 0.8291, 0.9967, 0.5939], ["C", 0.6648, 0.1636, 0.593], ["C", 0.835, 0.4997, 0.5918], ["C", 0.0008, 0.8326, 0.592], ["C", 0.9988, 0.3305, 0.5918], ["Si", 0.1671, 0.6672, 0.5506], ["Si", 0.3331, 0.0001, 0.5507], ["Si", 0.1661, 0.1659, 0.5504], ["Si", 0.3328, 0.499, 0.5504], ["Si", 0.4995, 0.8337, 0.5508], ["Si", 0.4998, 0.3322, 0.5511], ["Si", 0.6673, 0.6663, 0.5507], ["Si", 0.8321, 0.9994, 0.5512], ["Si", 0.6661, 0.1658, 0.5511], ["Si", 0.8335, 0.5, 0.5504], ["Si", 0.0004, 0.8333, 0.5505], ["Si", 0.9994, 0.3324, 0.5504], ["C", 0.1667, 0.5, 0.5367], ["C", 0.3333, 0.8333, 0.5367], ["C", 0.1667, 1.0, 0.5367], ["C", 0.3333, 0.3333, 0.5367], ["C", 0.5, 0.6667, 0.5367], ["C", 0.5, 0.1667, 0.5367], ["C", 0.6667, 0.5, 0.5367], ["C", 0.8333, 0.8333, 0.5367], ["C", 0.6667, 1.0, 0.5367], ["C", 0.8333, 0.3333, 0.5367], ["C", 0.0, 0.6667, 0.5367], ["C", 0.0, 0.1667, 0.5367], ["Si", 0.1667, 0.5, 0.4948], ["Si", 0.3333, 0.8333, 0.4948], ["Si", 0.1667, 1.0, 0.4948], ["Si", 0.3333, 0.3333, 0.4948], ["Si", 0.5, 0.6667, 0.4948], ["Si", 0.5, 0.1667, 0.4948], ["Si", 0.6667, 0.5, 0.4948], ["Si", 0.8333, 0.8333, 0.4948], ["Si", 0.6667, 1.0, 0.4948], ["Si", 0.8333, 0.3333, 0.4948], ["Si", 0.0, 0.6667, 0.4948], ["Si", 0.0, 0.1667, 0.4948], ["C", 0.1667, 0.6667, 0.4808], ["C", 0.3333, 0.0, 0.4808], ["C", 0.1667, 0.1667, 0.4808], ["C", 0.3333, 0.5, 0.4808], ["C", 0.5, 0.8333, 0.4808], ["C", 0.5, 0.3333, 0.4808], ["C", 0.6667, 0.6667, 0.4808], ["C", 0.8333, 0.0, 0.4808], ["C", 0.6667, 0.1667, 0.4808], ["C", 0.8333, 0.5, 0.4808], ["C", 0.0, 0.8333, 0.4808], ["C", 0.0, 0.3333, 0.4808], ["Si", 0.1667, 0.6667, 0.4391], ["Si", 0.3333, 0.0, 0.4391], ["Si", 0.1667, 0.1667, 0.4391], ["Si", 0.3333, 0.5, 0.4391], ["Si", 0.5, 0.8333, 0.4391], ["Si", 0.5, 0.3333, 0.4391], ["Si", 0.6667, 0.6667, 0.4391], ["Si", 0.8333, 0.0, 0.4391], ["Si", 0.6667, 0.1667, 0.4391], ["Si", 0.8333, 0.5, 0.4391], ["Si", 0.0, 0.8333, 0.4391], ["Si", 0.0, 0.3333, 0.4391], ["C", 1.0, 0.5, 0.4253], ["C", 0.1667, 0.8333, 0.4253], ["C", 0.0, 0.0, 0.4253], ["C", 0.1667, 0.3333, 0.4253], ["C", 0.3333, 0.6667, 0.4253], ["C", 0.3333, 0.1667, 0.4253], ["C", 0.5, 0.5, 0.4253], ["C", 0.6667, 0.8333, 0.4253], ["C", 0.5, 1.0, 0.4253], ["C", 0.6667, 0.3333, 0.4253], ["C", 0.8333, 0.6667, 0.4253], ["C", 0.8333, 0.1667, 0.4253], ["Si", 1.0, 0.5, 0.3834], ["Si", 0.1667, 0.8333, 0.3834], ["Si", 0.0, 0.0, 0.3834], ["Si", 0.1667, 0.3333, 0.3834], ["Si", 0.3333, 0.6667, 0.3834], ["Si", 0.3333, 0.1667, 0.3834], ["Si", 0.5, 0.5, 0.3834], ["Si", 0.6667, 0.8333, 0.3834], ["Si", 0.5, 1.0, 0.3834], ["Si", 0.6667, 0.3333, 0.3834], ["Si", 0.8333, 0.6667, 0.3834], ["Si", 0.8333, 0.1667, 0.3834], ["C", 0.1667, 0.6667, 0.3695], ["C", 0.3333, 0.0, 0.3695], ["C", 0.1667, 0.1667, 0.3695], ["C", 0.3333, 0.5, 0.3695], ["C", 0.5, 0.8333, 0.3695], ["C", 0.5, 0.3333, 0.3695], ["C", 0.6667, 0.6667, 0.3695], ["C", 0.8333, 0.0, 0.3695], ["C", 0.6667, 0.1667, 0.3695], ["C", 0.8333, 0.5, 0.3695], ["C", 0.0, 0.8333, 0.3695], ["C", 0.0, 0.3333, 0.3695], ["H", 0.1667, 0.6667, 0.3458], ["H", 0.3333, 0.0, 0.3458], ["H", 0.1667, 0.1667, 0.3458], ["H", 0.3333, 0.5, 0.3458], ["H", 0.5, 0.8333, 0.3458], ["H", 0.5, 0.3333, 0.3458], ["H", 0.6667, 0.6667, 0.3458], ["H", 0.8333, 0.0, 0.3458], ["H", 0.6667, 0.1667, 0.3458], ["H", 0.8333, 0.5, 0.3458], ["H", 0.0, 0.8333, 0.3458], ["H", 0.0, 0.3333, 0.3458], ["Si", 0.0014, 0.5048, 0.0004], ["Si", 0.1657, 0.8329, 0.9998], ["Si", 0.0022, 0.0037, 0.9992], ["Si", 0.1659, 0.3335, 0.9994], ["Si", 0.3364, 0.6657, 0.9993], ["Si", 0.3356, 0.1689, 0.9995], ["Si", 0.5018, 0.5028, 0.0], ["Si", 0.6672, 0.8364, 0.9999], ["Si", 0.5001, 0.0023, 0.0002], ["Si", 0.6668, 0.3369, 0.9996], ["Si", 0.8362, 0.6683, 0.9995], ["Si", 0.8306, 0.1671, 0.0016], ["C", 0.1701, 0.6686, 0.0133], ["C", 0.3325, 1.0, 0.0131], ["C", 0.1688, 0.1687, 0.0133], ["C", 0.3337, 0.4996, 0.0136], ["C", 0.4998, 0.8349, 0.0136], ["C", 0.5006, 0.3359, 0.0138], ["C", 0.6695, 0.67, 0.0132], ["C", 0.8342, 0.0015, 0.0138], ["C", 0.6651, 0.169, 0.0141], ["C", 0.8342, 0.502, 0.014], ["C", 0.0008, 0.8354, 0.0133], ["C", 0.9993, 0.3354, 0.0139], ["Si", 0.1676, 0.667, 0.0554], ["Si", 0.3329, 0.9996, 0.0553], ["Si", 0.1673, 0.1672, 0.0552], ["Si", 0.3333, 0.4995, 0.0554], ["Si", 0.4997, 0.8334, 0.0555], ["Si", 0.4999, 0.3338, 0.0555], ["Si", 0.6675, 0.6674, 0.0553], ["Si", 0.8334, 0.9999, 0.0556], ["Si", 0.6662, 0.1672, 0.0557], ["Si", 0.8332, 0.5001, 0.0556], ["Si", 0.9999, 0.8336, 0.0553], ["Si", 0.9998, 0.3337, 0.0557], ["C", 0.1667, 0.5, 0.0695], ["C", 0.3333, 0.8333, 0.0695], ["C", 0.1667, 1.0, 0.0695], ["C", 0.3333, 0.3333, 0.0695], ["C", 0.5, 0.6667, 0.0695], ["C", 0.5, 0.1667, 0.0695], ["C", 0.6667, 0.5, 0.0695], ["C", 0.8333, 0.8333, 0.0695], ["C", 0.6667, 1.0, 0.0695], ["C", 0.8333, 0.3333, 0.0695], ["C", 0.0, 0.6667, 0.0695], ["C", 0.0, 0.1667, 0.0695], ["Si", 0.1667, 0.5, 0.1114], ["Si", 0.3333, 0.8333, 0.1114], ["Si", 0.1667, 1.0, 0.1114], ["Si", 0.3333, 0.3333, 0.1114], ["Si", 0.5, 0.6667, 0.1114], ["Si", 0.5, 0.1667, 0.1114], ["Si", 0.6667, 0.5, 0.1114], ["Si", 0.8333, 0.8333, 0.1114], ["Si", 0.6667, 1.0, 0.1114], ["Si", 0.8333, 0.3333, 0.1114], ["Si", 0.0, 0.6667, 0.1114], ["Si", 0.0, 0.1667, 0.1114], ["C", 0.1667, 0.6667, 0.1253], ["C", 0.3333, 0.0, 0.1253], ["C", 0.1667, 0.1667, 0.1253], ["C", 0.3333, 0.5, 0.1253], ["C", 0.5, 0.8333, 0.1253], ["C", 0.5, 0.3333, 0.1253], ["C", 0.6667, 0.6667, 0.1253], ["C", 0.8333, 0.0, 0.1253], ["C", 0.6667, 0.1667, 0.1253], ["C", 0.8333, 0.5, 0.1253], ["C", 0.0, 0.8333, 0.1253], ["C", 0.0, 0.3333, 0.1253], ["Si", 0.1667, 0.6667, 0.1671], ["Si", 0.3333, 0.0, 0.1671], ["Si", 0.1667, 0.1667, 0.1671], ["Si", 0.3333, 0.5, 0.1671], ["Si", 0.5, 0.8333, 0.1671], ["Si", 0.5, 0.3333, 0.1671], ["Si", 0.6667, 0.6667, 0.1671], ["Si", 0.8333, 0.0, 0.1671], ["Si", 0.6667, 0.1667, 0.1671], ["Si", 0.8333, 0.5, 0.1671], ["Si", 0.0, 0.8333, 0.1671], ["Si", 0.0, 0.3333, 0.1671], ["C", 1.0, 0.5, 0.1809], ["C", 0.1667, 0.8333, 0.1809], ["C", 0.0, 0.0, 0.1809], ["C", 0.1667, 0.3333, 0.1809], ["C", 0.3333, 0.6667, 0.1809], ["C", 0.3333, 0.1667, 0.1809], ["C", 0.5, 0.5, 0.1809], ["C", 0.6667, 0.8333, 0.1809], ["C", 0.5, 1.0, 0.1809], ["C", 0.6667, 0.3333, 0.1809], ["C", 0.8333, 0.6667, 0.1809], ["C", 0.8333, 0.1667, 0.1809], ["Si", 1.0, 0.5, 0.2228], ["Si", 0.1667, 0.8333, 0.2228], ["Si", 0.0, 0.0, 0.2228], ["Si", 0.1667, 0.3333, 0.2228], ["Si", 0.3333, 0.6667, 0.2228], ["Si", 0.3333, 0.1667, 0.2228], ["Si", 0.5, 0.5, 0.2228], ["Si", 0.6667, 0.8333, 0.2228], ["Si", 0.5, 1.0, 0.2228], ["Si", 0.6667, 0.3333, 0.2228], ["Si", 0.8333, 0.6667, 0.2228], ["Si", 0.8333, 0.1667, 0.2228], ["C", 0.1667, 0.6667, 0.2367], ["C", 0.3333, 0.0, 0.2367], ["C", 0.1667, 0.1667, 0.2367], ["C", 0.3333, 0.5, 0.2367], ["C", 0.5, 0.8333, 0.2367], ["C", 0.5, 0.3333, 0.2367], ["C", 0.6667, 0.6667, 0.2367], ["C", 0.8333, 0.0, 0.2367], ["C", 0.6667, 0.1667, 0.2367], ["C", 0.8333, 0.5, 0.2367], ["C", 0.0, 0.8333, 0.2367], ["C", 0.0, 0.3333, 0.2367], ["H", 0.1667, 0.6667, 0.2604], ["H", 0.3333, 0.0, 0.2604], ["H", 0.1667, 0.1667, 0.2604], ["H", 0.3333, 0.5, 0.2604], ["H", 0.5, 0.8333, 0.2604], ["H", 0.5, 0.3333, 0.2604], ["H", 0.6667, 0.6667, 0.2604], ["H", 0.8333, 0.0, 0.2604], ["H", 0.6667, 0.1667, 0.2604], ["H", 0.8333, 0.5, 0.2604], ["H", 0.0, 0.8333, 0.2604], ["H", 0.0, 0.3333, 0.2604], ["O", 0.3475, 0.1666, 0.9636], ["O", 0.0813, 0.1444, 0.8941], ["O", 0.1241, 0.8799, 0.7695], ["Ga", 0.8194, 0.3155, 0.7664], ["Nb", 0.363, 0.0383, 0.6727], ["Nb", 0.6272, 0.3791, 0.7147], ["O", 0.4344, 0.2901, 0.7364], ["O", 0.2184, 0.6472, 0.8358], ["Ga", 0.8351, 0.4616, 0.8777], ["Ga", 0.9976, 0.0119, 0.9249], ["Nb", 0.9947, 0.785, 0.6732], ["O", 0.7674, 0.8662, 0.7497], ["O", 0.3518, 0.6564, 0.9629], ["O", 0.2019, 0.4259, 0.8105], ["O", 0.047, 0.0843, 0.7651], ["O", 0.1607, 0.4171, 0.7432], ["O", 0.8548, 0.533, 0.915], ["O", 0.3309, 0.6443, 0.6427], ["O", 0.0487, 0.6723, 0.6954], ["Nb", 0.6826, 0.6997, 0.7276], ["Nb", 0.048, 0.4546, 0.835], ["O", 0.4893, 0.5931, 0.7468], ["O", 0.4962, 0.2123, 0.6876], ["Ga", 0.2835, 0.8894, 0.7478], ["Ga", 0.5457, 0.5193, 0.8822], ["Ga", 0.1685, 0.4833, 0.6621], ["O", 0.8411, 0.1815, 0.6439], ["O", 0.6571, 0.8441, 0.9635], ["O", 0.2388, 0.7028, 0.7421], ["O", 0.0061, 0.5089, 0.9636], ["O", 0.3865, 0.532, 0.9026], ["O", 0.9833, 0.5871, 0.8517], ["Nb", 0.9382, 0.1906, 0.8839], ["Nb", 0.4821, 0.6491, 0.9335], ["Ga", 0.2358, 0.3103, 0.8388], ["O", 0.1566, 0.3178, 0.6427], ["O", 0.8083, 0.0272, 0.8579], ["O", 0.833, 0.0331, 0.9162], ["Nb", 0.4984, 0.6415, 0.6684], ["O", 0.1497, 0.3323, 0.9635], ["Ga", 0.6809, 0.5044, 0.9401], ["O", 0.0059, 0.0087, 0.9638], ["O", 0.8695, 0.3219, 0.8591], ["O", 0.1685, 0.843, 0.6434], ["O", 0.5434, 0.5054, 0.6983], ["O", 0.2872, 0.319, 0.7689], ["O", 0.1529, 0.73, 0.8988], ["O", 0.6308, 0.1363, 0.9145], ["O", 0.8921, 0.1952, 0.7574], ["O", 0.427, 0.0138, 0.7736], ["O", 0.3342, 0.0543, 0.9067], ["Nb", 0.1865, 0.7832, 0.8571], ["O", 0.0881, 0.1598, 0.8166], ["O", 0.9872, 0.8418, 0.9144], ["O", 0.3703, 0.9235, 0.8457], ["O", 0.5955, 0.9078, 0.8121], ["O", 0.499, 0.5027, 0.6419], ["O", 0.1, 0.8722, 0.8348], ["O", 0.5113, 0.0147, 0.9634], ["Nb", 0.0794, 0.9673, 0.8], ["O", 0.1495, 0.8155, 0.9632], ["O", 0.8431, 0.6578, 0.9629], ["O", 0.0295, 0.4038, 0.6911], ["O", 0.3043, 0.1493, 0.6434], ["Nb", 0.3444, 0.4231, 0.7298], ["Ga", 0.8994, 0.0457, 0.7382], ["O", 0.6276, 0.7954, 0.6422], ["O", 0.543, 0.4026, 0.7971], ["O", 0.7299, 0.5552, 0.738], ["Nb", 0.1048, 0.1407, 0.6738], ["O", 0.8625, 0.676, 0.6423], ["O", 0.8537, 0.7732, 0.6984], ["O", 0.4085, 0.3581, 0.854], ["O", 0.8697, 0.8748, 0.81], ["O", 0.7774, 0.3733, 0.6974], ["Nb", 0.0249, 0.7108, 0.9313], ["O", 0.9488, 0.362, 0.7991], ["O", 0.6007, 0.7722, 0.6988], ["O", 0.318, 0.5495, 0.6935], ["O", 0.6943, 0.3443, 0.642], ["O", 0.3403, 0.9436, 0.7085], ["O", 0.5702, 0.1969, 0.8145], ["O", 0.6204, 0.6939, 0.8543], ["O", 0.9543, 0.0884, 0.6996], ["Nb", 0.0859, 0.5483, 0.7234], ["O", 0.5167, 0.5187, 0.9636], ["O", 0.9431, 0.4931, 0.7498], ["O", 0.2887, 0.1193, 0.8026], ["O", 0.1456, 0.9895, 0.6869], ["Ga", 0.485, 0.9957, 0.8124], ["O", 0.6781, 0.4627, 0.8622], ["Nb", 0.0949, 0.2807, 0.7796], ["Nb", 0.4675, 0.1699, 0.9308], ["Ga", 0.5542, 0.3383, 0.8351], ["O", 0.9959, 0.9921, 0.6423], ["O", 0.6435, 0.2768, 0.7529], ["Ga", 0.8445, 0.3391, 0.6621], ["O", 0.6518, 0.6367, 0.9158], ["O", 0.0124, 0.495, 0.6412], ["O", 0.475, 0.0011, 0.6439], ["O", 0.9513, 0.324, 0.9116], ["O", 0.6609, 0.3438, 0.9634], ["O", 0.2488, 0.2796, 0.6972], ["O", 0.8261, 0.1706, 0.9648], ["Ga", 0.9931, 0.3392, 0.9502], ["Nb", 0.4483, 0.2314, 0.7774], ["O", 0.5355, 0.3558, 0.9135], ["Nb", 0.6557, 0.0019, 0.9353], ["Nb", 0.7166, 0.8633, 0.8337], ["O", 0.5285, 0.8325, 0.9149], ["O", 0.1123, 0.3502, 0.8613]]}, "definitions": "The barrier for holes is the channel's valence edge less the insulator's, and that for electrons is the insulator's conduction edge less the channel's. By our own rule, the glass's valence edge passes over one filled level for every 20 anions, which in oxides usually puts it 0.2 to 0.7 eV under the highest, and with nitrogen can put it further. Its conduction edge passes over up to as many empty levels that are spread over fewer than ten atoms.", "run_times": ["r²SCAN and HSE06 on the channel's crystal (8 atoms): 8 s on 16 vCPUs (Intel Xeon).", "melt, quench and vibrations of the glass with PET-MAD, 6 runs (105 atoms): 1,709 to 2,204 s each on 4 vCPUs (AMD EPYC, Intel Xeon).", "r²SCAN relaxation of the glass in the DFT code, 6 runs (105 atoms): 209 to 713 s each on 16 vCPUs (AMD EPYC).", "levels of the glass in the DFT code, once with HSE06 and twice with dielectric-dependent PBE0, 6 runs (105 atoms): 362 to 730 s each on 16 vCPUs (AMD EPYC, Intel Xeon).", "melt and quench of the insulator on the channel with PET-MAD, 10 runs (279 atoms): 1,047 to 1,952 s each on 16 vCPUs (AMD EPYC, Intel Xeon).", "r²SCAN relaxation of the stack in the DFT code, 10 runs (375 atoms): 314 to 676 s each on 16 vCPUs (AMD EPYC, Intel Xeon)."]}